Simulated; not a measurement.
{"defect": "a vacancy of N", "passivant": "2 F", "place": "1.6 Å into the GaN from interface 1, the Ga face, (0001), of GaN under Al₀.₂₅Ga₀.₇₅N", "stack": "Al₀.₂₅Ga₀.₇₅N on GaN(0001)", "series": ["the passivants of one N vacancy (at N133, a vacancy of N) in a stack of Al₀.₂₅Ga₀.₇₅N on GaN(0001), by the passivant"], "model": "The clean cell has 320 atoms and is 12.7 × 11.0 Å in the plane. It repeats 13 Å of GaN and 13 Å of Al₀.₂₅Ga₀.₇₅N, with no vacuum. The cell is a coherent (0001) superlattice of 13 Å of GaN and 13 Å of Al₀.₂₅Ga₀.₇₅N, with GaN's r²SCAN lattice constant in the plane (a = 3.184 Å). The Al₀.₂₅Ga₀.₇₅N is stretched by 0.7%. An alloy is ordered, so that each site's four neighbours have their sublattice's mean composition, and its band edges differ somewhat from a random one's. The stack has no carriers to screen its interfaces' polarisation charges, so each layer has a field, and there is no electron gas. It was built from the ideal lattices, and r²SCAN relaxed its atoms and its period.", "method": "Plane-wave PAW DFT in our DFT code, with waves that fade out about a cutoff of 510 eV and end at 561, the one k-point (¼, ¼, ¼) and 0.01 eV of Gaussian smearing. The meta-GGA r²SCAN and the screened hybrid HSE06 each relaxed all the atoms, at a fixed lattice. The learned potential PET-MAD, which knows no charge, relaxed 86 starts of the bare defect and 64 with the passivant, and proposed their forms. Rough neutral single points, and then the relaxed states' orbitals, suggested which charges could be stable with the Fermi level between about -0.3 and 3.5 eV on HSE06's scale below. No charge past ±4 was tried, nor past ±2 in a cell that differs from the clean one only by an O atom or an added H. r²SCAN relaxed the likeliest forms, and any that were built by rule, with the charge +3, +2, +1, 0, −1, −2, −3 or −4 when bare and +3, +2, +1 or 0 with the passivant. In each charge that the bare defect or the passivated one held, it also relaxed any new form among the lowest two that another learned potential found from those forms and 32 or more distortions. For the bare and the passivated defect that search had two rounds, whose starts and forms are counted together, repeats included. The second had more and other distortions, and handed up to twice as many forms to r²SCAN. HSE06 relaxed the lowest of them, and further starts. Each charge's lowest state was then solved again with a free spin and a search for lower electronic states. A charge counts only if it stays at the defect, and its periodic images are removed by this study's own solution of Komsa and Pasquarello's model for layered dielectrics. The single points are only of the charges that HSE06 holds. So small a cell can't show a shallow level. A layer's band edges are calculated apart, in the same functional on a k-mesh, and lined up by the potential at its inner atoms. They are the bulk material's, and lack a thin layer's confinement, though a monolayer's are those of the lone sheet. A crystal's have r²SCAN's shift from spin–orbit coupling, which nothing else has, and a glass's lie in the tails of its bands. No energy has vibrations or temperature.", "known_errors": "Against 10 measured activation energies of H₂'s reaction with dangling bonds and of the H's loss, with zero-point terms, HSE06 was 0.35 eV off on average (16% of their size). That missed our marks, but beat predicting no change between like cases. The others' mean misses were: HISS 0.36 eV (17%), r²SCAN 0.39 eV (18%). At the Si and Ge of a channel, its barriers counted from H₂ in the gas were on average 0.33 eV too low (21%), and its energies to free an H atom 0.48 eV too high (18%). Some of the measured barriers count from H₂ dissolved in the oxide, which could move that first error by 0.1 eV (6%) either way. Those are all in Si, SiGe, SiC or SiO₂, and no other material's, passivant's or step's energy was checked. r²SCAN's anharmonic X–H stretches were on average 2.6% from 12 measured ones, some of them on free surfaces. That failed our check, as it did no better between like cases than predicting no change. Against 10 measured levels of dangling bonds at Si and SiC under SiO₂, HSE06 was 0.58 eV off on average (28% of the gap). That failed our check, as it did no better between like cases than predicting no change. On Si its +1/0 levels were on average 0.31 eV too low (28%), and its 0/−1 levels 0.13 eV too high (12%). On SiC those of a C adatom over a second-layer C, which may not be the measured centre, were 2.01 eV too high (62%). Against 46 measured levels of main-group defects in bulk crystals, placed in the middle of such stacks' channels, HSE06 gave a value for 43, and was 0.13 eV off on average (7% of the gap). That missed our marks, but beat predicting no change between like cases. Against 24 measured levels of transition metals placed likewise, HSE06 was 0.18 eV off on average (13% of the gap). That passed our check. Against 7 measured valence offsets of heterojunctions, HSE06 was 0.12 eV off on average (23% of their size). That missed our marks, but beat predicting no change between like cases. HSE06's isotropic hyperfine couplings were a median of 22% from 9 measured ones. That missed our marks, but beat predicting no change between like cases. A 4×4 k-mesh moved r²SCAN's formation energies of seven defects by up to 0.03 eV (about 1%) in a stack on Si that is 12 Å wide, and a Si vacancy's by 0.18 eV (about 5%) in one of 11 Å. The search for forms had one round unless the method says two, and it can miss a lower one, above all in a glass. After one round, a harder search put some charge over 0.1 eV lower in r²SCAN in 18 of 70 random defects, by 0.55 eV on average (19% of those formation energies) and up to 1.3. After two, a third round did so in 8 of 50 others, by 0.47 eV on average (23% of those formation energies) and up to 1.0. A state with fewer than two unpaired electrons had our DFT code's light search for lower electronic states, and its standard one lowered none of 180 such states. In 139 defects, VASP's r²SCAN levels on the same structures differed by 0.02 eV on average (0.8% of the first layer's HSE06 gap). In 73 cases drawn at random, a wider search from another seed found a passivated form over 0.1 eV lower in r²SCAN for 21, by up to 3.44 eV (74% of its binding energy). In 69 cases, VASP's r²SCAN binding energy on the same structures differed by 0.03 eV on average (0.5%).", "notes": ["The lone interstitial: In HSE06's charge −1 it brings the new bonds Ga53–F321, Ga59–F321 and Ga62–F321. Charge +3 and +2 is lower in part of the gap, with holes in a new bond between two of the stack's anions beside the F.", "With the passivant: None of the other charges that were tried gave HSE06 a deep level in that range. This cell can't show a shallow level."], "conventions": "Edges, levels and orbitals count from each functional's own valence edge of GaN, where that layer comes nearest to the bare defect, though a lone interstitial inside that layer counts from the edge at its own place. A built-in field makes that edge vary with depth, which moves any energy that changes the charge. A binding energy is what it takes to remove the passivant, and a reaction energy is negative where passivation gives energy off. An energy at an edge or at mid-gap has the Fermi level there in GaN, and each defect in its lowest held charge. Atoms keep their numbers in the clean stack, added ones follow those, and z runs across the layers. Each near atom is at its periodic image nearest the defect, so a bond may cross the cell's edge. An IAO charge is an atom's charge in our DFT code's intrinsic atomic orbitals.", "band_edges_eV": {"HSE06": {"GaN": {"valence": 0.0, "conduction": 3.21}, "Al₀.₂₅Ga₀.₇₅N": {"valence": -0.23, "conduction": 3.48}}, "HISS": {"GaN": {"valence": 0.0, "conduction": 4.06}, "Al₀.₂₅Ga₀.₇₅N": {"valence": -0.26, "conduction": 4.34}}, "TASK": {"GaN": {"valence": 0.0, "conduction": 3.11}, "Al₀.₂₅Ga₀.₇₅N": {"valence": -0.24, "conduction": 3.44}}, "r²SCAN": {"GaN": {"valence": 0.0, "conduction": 2.36}, "Al₀.₂₅Ga₀.₇₅N": {"valence": -0.22, "conduction": 2.67}}, "G₀W₀ from HSE06, in the bulk crystal, on HSE06's scale, with no like correction to the defect's levels": {"known_error": "G₀W₀'s edges aren't shown to be better than the hybrids'. It has no vertex terms or vibrations, its gap of Si is 1.41 eV, or 26% over the 1.12 measured at room temperature, and a start from r²SCAN made seven crystals' gaps 6 to 15% narrower.", "GaN": {"valence": -0.8, "conduction": 3.11}, "Al₀.₂₅Ga₀.₇₅N": {"valence": -1.06, "conduction": 3.42}}}, "binding_energy_eV": {"against 2 free F atoms": {"with both in charge +1": {"HSE06": 8.13, "HISS": 8.68, "r²SCAN": 8.7}, "at the valence edge": {"HSE06": 7.22, "HISS": 6.9, "r²SCAN": 8.7}, "at mid-gap": {"HSE06": 8.13, "HISS": 8.68, "r²SCAN": 8.7}, "at the conduction edge": {"HSE06": 7.93, "HISS": 7.82, "r²SCAN": 8.7}}, "against 2 separate atoms of interstitial F, as found at one place 5.1 Å into the GaN": {"at the valence edge, with that as the fluoride ion": {"HSE06": 9.87, "r²SCAN": 9.48}, "at mid-gap, with that as the fluoride ion": {"HSE06": 7.57, "r²SCAN": 7.12}, "at the conduction edge, with that as the fluoride ion": {"HSE06": 4.16, "r²SCAN": 4.76}, "at the valence edge, with that in its lowest charge, which in HSE06 is +3": {"HSE06": 3.33, "r²SCAN": 7.52}}}, "reaction_energy_at_mid-gap_eV": {"exchanging atoms with F₂ molecules": {"HSE06": -6.57, "HISS": -7.38, "r²SCAN": -6.99}, "from 2 HF, giving off H₂": {"HSE06": -0.76, "HISS": -1.3, "r²SCAN": -1.36}}, "effect on the gap of GaN": {"bare, it has a deep level in the gap; with the passivant, it has the charge +1 across the gap, as a fixed charge or an ionised donor": ["HSE06", "HISS"], "bare, it has the charge +1 across the gap, as a fixed charge or an ionised donor; with the passivant, it has the charge +1 across the gap, as a fixed charge or an ionised donor": ["r²SCAN"]}, "lowest_held_charges_as_the_Fermi_level_rises_through_that_gap": {"bare": {"HSE06": ["+3", "+1", "0", "−1"], "HISS": ["+3", "+1", "0", "−1"], "TASK": ["+1", "0", "−1"], "r²SCAN": ["+1"]}, "passivated": {"HSE06": ["+1"], "HISS": ["+1"], "r²SCAN": ["+1"]}}, "charge_transition_levels_eV": {"bare": {"+3/+2, which are never the lowest together in HSE06": {"HSE06": 0.5, "HISS": 0.92, "TASK": 0.04, "r²SCAN": -0.09}, "+3/+1": {"HSE06": 0.45, "HISS": 0.89, "TASK": -0.05, "r²SCAN": -0.11}, "+2/+1, which are never the lowest together in HSE06": {"HSE06": 0.41, "HISS": 0.86, "TASK": -0.13, "r²SCAN": -0.12}, "+1/0": {"HSE06": 3.08, "HISS": 3.6, "TASK": 2.66, "r²SCAN": 2.41}, "0/−1": {"HSE06": 3.15, "HISS": 3.66, "TASK": 2.71, "r²SCAN": 2.57}}, "passivated": "No deep level was found."}, "agreement_of_the_functionals": {"spread_of_the_binding_energy_at_mid-gap": "0.57 eV, or 7% of HSE06's binding energy", "all_give_the_reaction_with_the_elements_one_sign": true, "all_give_one_effect_on_the_gap": false}, "bare_at_mid-gap_in_HSE06": [{"charge": "+1", "net_spin_moment_mu_B": 0, "atoms": [{"atom": "Ga145", "bonds_angstrom": {"N161": 1.928, "N141": 1.929, "N137": 1.93}, "bond_angles_degrees": [109.6, 109.6, 110.8], "iao_charge": 0.69, "iao_charge_in_the_clean_stack": 0.85}, {"atom": "Ga153", "bonds_angstrom": {"N142": 1.929, "N129": 1.929, "N169": 1.939}, "bond_angles_degrees": [109.3, 110.5, 110.6], "iao_charge": 0.69, "iao_charge_in_the_clean_stack": 0.85}, {"atom": "Ga160", "bonds_angstrom": {"N139": 1.929, "N132": 1.929, "N176": 1.94}, "bond_angles_degrees": [109.3, 110.4, 110.5], "iao_charge": 0.69, "iao_charge_in_the_clean_stack": 0.85}, {"atom": "Ga117", "bonds_angstrom": {"N105": 1.913, "N112": 1.913, "N97": 1.914}, "bond_angles_degrees": [112.3, 112.4, 112.4], "iao_charge": 0.74, "iao_charge_in_the_clean_stack": 0.85}], "distances_across_the_defect_angstrom": {"Ga145–Ga160": 3.2, "Ga145–Ga153": 3.21, "Ga153–Ga160": 3.21, "Ga145–Ga117": 3.25, "Ga160–Ga117": 3.26, "Ga153–Ga117": 3.27}, "largest_move_of_a_host_atom_angstrom": {"within 5 Å": 0.08, "beyond": 0.01}, "localised_orbitals": [{"eV": -0.2, "spin": "both", "filling": 1.0, "share_on_the_near_atoms": 0.74, "largest_shares": {"Ga160": 0.11, "Ga145": 0.11, "Ga153": 0.11, "Ga117": 0.09}}, {"eV": 3.57, "spin": "both", "filling": 0.0, "share_on_the_near_atoms": 0.49, "largest_shares": {"Ga160": 0.11, "Ga145": 0.1, "Ga153": 0.05, "Ga117": 0.04}}, {"eV": 3.66, "spin": "both", "filling": 0.0, "share_on_the_near_atoms": 0.7, "largest_shares": {"Ga117": 0.23, "Ga145": 0.09, "Ga153": 0.08, "N112": 0.06}}, {"eV": 3.72, "spin": "both", "filling": 0.0, "share_on_the_near_atoms": 0.75, "largest_shares": {"Ga153": 0.21, "Ga160": 0.14, "Ga145": 0.09, "N129": 0.05}}], "included_correction_for_periodic_images_eV": 0.1}], "passivated_in_HSE06": [{"charge": "+1", "net_spin_moment_mu_B": 0, "atoms": [{"atom": "F321", "bonds_angstrom": {"Ga117": 1.918, "Ga145": 1.925}, "bond_angles_degrees": [139.4], "iao_charge": -0.46}, {"atom": "F322", "bonds_angstrom": {"Ga160": 1.852, "Ga153": 1.903}, "bond_angles_degrees": [165.4], "iao_charge": -0.46}, {"atom": "Ga145", "bonds_angstrom": {"N141": 1.892, "N137": 1.899, "N161": 1.908, "F321": 1.925}, "bond_angles_degrees": [83.2, 103.3, 113.0, 115.2, 118.0, 120.8], "iao_charge": 0.94, "iao_charge_in_the_clean_stack": 0.85}, {"atom": "Ga153", "bonds_angstrom": {"N129": 1.903, "F322": 1.903, "N142": 1.904, "N169": 1.92}, "bond_angles_degrees": [85.8, 89.5, 113.7, 115.3, 117.9, 130.8], "iao_charge": 0.96, "iao_charge_in_the_clean_stack": 0.85}, {"atom": "Ga160", "bonds_angstrom": {"F322": 1.852, "N132": 1.893, "N139": 1.901, "N176": 1.917}, "bond_angles_degrees": [85.5, 89.1, 115.2, 116.4, 120.4, 124.3], "iao_charge": 0.95, "iao_charge_in_the_clean_stack": 0.85}, {"atom": "Ga117", "bonds_angstrom": {"N105": 1.898, "N112": 1.901, "N97": 1.905, "F321": 1.918}, "bond_angles_degrees": [83.2, 96.6, 114.1, 117.6, 119.6, 120.0], "iao_charge": 0.95, "iao_charge_in_the_clean_stack": 0.85}], "distances_across_the_defect_angstrom": {"Ga145–Ga117": 3.6, "Ga145–Ga153": 3.65, "Ga153–Ga160": 3.72, "Ga153–Ga117": 3.75, "Ga145–Ga160": 3.81, "Ga160–Ga117": 3.88}, "new_bonds_angstrom": {"Ga117–F321": 1.92, "Ga145–F321": 1.92, "Ga153–F322": 1.9, "Ga160–F322": 1.85}, "largest_move_of_a_host_atom_angstrom": {"within 5 Å": 0.43, "beyond": 0.06}, "included_correction_for_periodic_images_eV": 0.09, "near_atoms_angstrom": {"F321": [-0.48, -0.69, -0.63], "F322": [0.6, 0.6, 0.69], "Ga153": [1.72, -0.94, 0.7], "Ga145": [-1.93, -1.01, 0.59], "Ga117": [-0.18, 0.03, -2.38], "Ga160": [-0.08, 2.32, 0.75], "N129": [1.47, -2.67, -0.06], "N161": [-1.68, -0.82, 2.47], "N142": [3.12, 0.09, -0.07], "Ga181": [-0.09, 0.13, 3.13], "N169": [1.52, -0.9, 2.61], "N105": [1.48, -0.84, -2.7], "N112": [-0.13, 1.91, -2.65], "N137": [-1.79, -2.78, -0.07], "N139": [1.52, 2.95, -0.06], "N141": [-3.32, 0.09, -0.09], "N132": [-1.71, 2.85, -0.06], "N176": [-0.17, 2.05, 2.65], "N97": [-1.81, -0.88, -2.78], "Ga149": [-0.14, -3.58, 0.59], "Ga113": [1.46, -2.67, -2.03], "Ga151": [3.06, 1.94, 0.59], "Ga121": [-1.75, -2.69, -2.04]}}], "higher_forms_with_the_passivant": {"charge +1": {"r²SCAN": [{"eV_higher": 0.03, "net_spin_moment_mu_B": 0, "new_bonds_angstrom": {"Ga117–F321": 1.91, "Ga145–F321": 1.93, "Ga153–F322": 1.85, "Ga160–F322": 1.9}}, {"eV_higher": 0.06, "net_spin_moment_mu_B": 0, "new_bonds_angstrom": {"Ga117–F322": 1.93, "Ga145–F321": 1.91, "Ga153–F322": 1.94, "Ga160–F321": 1.84}}]}}, "charges_tried_and_not_held_with_the_passivant": {"HSE06": {"0": "an electron lay in the stack's own empty states, wholly or in part"}, "r²SCAN": {"+3": "a hole lay in the stack's own filled states, wholly or in part", "+2": "a hole lay in the stack's own filled states, wholly or in part", "0": "an electron lay in the stack's own empty states, wholly or in part"}}, "run_times": ["r²SCAN relaxation in our DFT code, 38 runs (319 to 321 atoms): 90 to 446 s each on 16 vCPUs (AMD EPYC, Intel Xeon).", "search of the defect's forms with the learned potential PET-MAD, 6 runs (319 to 321 atoms): 220 to 674 s each on 16 vCPUs (AMD EPYC).", "r²SCAN single point with a search for lower states in our DFT code, 12 runs (319 to 321 atoms): 120 to 590 s each on 32 vCPUs (AMD EPYC, AMD EPYC 9755, Intel Xeon).", "r²SCAN rough single points on the proposed forms in our DFT code, 15 runs (319 to 321 atoms): 61 to 630 s each on 16 vCPUs (AMD EPYC, Intel Xeon, Intel Xeon 6975P-C, Intel Xeon Platinum 8259CL).", "r²SCAN relaxation in our DFT code, 36 runs (319 to 321 atoms): 109 to 810 s each on 32 vCPUs (AMD EPYC, Intel Xeon).", "relaxations with a learned potential, and not DFT, 20 runs (319 to 321 atoms): 6 to 14 s each on one shared H100.", "HSE06 relaxation in our DFT code, 3 runs (320 to 321 atoms): 226 to 1,201 s each on 32 vCPUs (AMD EPYC, AMD EPYC 9755).", "HSE06 single point with a search for lower states in our DFT code, 9 runs (319 to 321 atoms): 48 to 122 s each on one H200.", "HSE06 relaxation in our DFT code, 12 runs (319 to 321 atoms): 19 to 54 s each on one H200.", "HSE06 single point with a search for lower states in our DFT code, 3 runs (319 to 321 atoms): 53 to 61 s each on one H100.", "HISS single point with a search for lower states in our DFT code, 5 runs (319 to 320 atoms): 63 to 82 s each on one H200.", "HISS single point with a search for lower states in our DFT code, 2 runs (319 to 321 atoms): 66 to 78 s each on one H100.", "TASK single point with a search for lower states in our DFT code, 6 runs (319 to 320 atoms): 158 to 294 s each on 32 vCPUs (AMD EPYC, Intel Xeon).", "HSE06 relaxation in our DFT code, 2 runs (321 atoms): 18 to 23 s each on one H100."]}